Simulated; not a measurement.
{"formula": "Li3Mn2PaSe6", "space_group": "C2/m", "property": "refractive index and optical absorption", "method": {"name": "r²SCAN by independent particles, moved to HSE06's gap, without excitons, local fields, phonons or spin–orbit coupling", "program": "dft", "known_error": "We have no test on magnets, and in our tests on 54 other crystals with direct gaps over 1.2 eV, it missed the refractive index measured below the gap by 3% on average."}, "notes": ["In a magnet one shift for all transitions is crude, and those within an ion's own shell, which colour many such crystals, are missing. If p, d or f levels of Pa form a band edge, spin–orbit coupling mixes them, which can brighten a weak or forbidden transition, though not one that parity forbids. r²SCAN misplaces the f levels of Pa, so the transitions from or to them are unreliable.", "Spin–orbit coupling, which is left out, narrows the band gap by an estimated 0.13 eV, and may move the onsets by as much.", "The onsets share the error of HSE06's gap. In our tests on eight chalcogenides of divalent manganese, HSE06 missed the measured gap by 0.3 eV on average, and was about 1 eV too narrow in the one oxide.", "Coordinates of k are in the reciprocal axes of the conventional cell.", "The remaining notes are on the crystal's structure and ground state.", "Few compounds of Pa have been made, so a missing competing phase is likelier than usual.", "With spin–orbit coupling a gap in r²SCAN is usually too narrow, so it needn't be nearer the real one than the gap without.", "r²SCAN can choose the wrong magnetic order, or give one to a crystal that really has none."], "caution": "The crystal's structure or ground state is in some doubt; see the notes after the results.", "structure": {"cell": {"a": 6.737, "b": 11.667, "c": 6.833, "beta": 109.15}, "sites": [["Li", "2a", 0, 0, 0], ["Li", "4g", 0, 0.3349, 0], ["Mn", "4h", 0, 0.167, 0.5], ["Pa", "2d", 0, 0.5, 0.5], ["Se", "4i", 0.2423, 0, 0.7441], ["Se", "8j", 0.2493, 0.1694, 0.2548]], "relaxed_in": "r²SCAN", "starting_structure": "a calculated one from the Alexandria database"}, "values": {"refractive_index_at_long_wavelengths": 2.63, "electronic_permittivity": 6.9, "refractive_index_at_589_nm": 2.95, "refractive_index_at_589_nm_by_polarisation": {"perpendicular to the ab plane": 2.73, "along b": 3.05, "along a": 3.06}, "birefringence_at_long_wavelengths": 0.19, "birefringence_at_589_nm": 0.332, "abbe_number": null, "onset_of_direct_absorption_at_1_per_μm_eV": 2.42, "onset_above_band_gap_eV": 0.26, "onset_of_direct_absorption_at_10_per_μm_eV": 2.62, "direct_absorption_at_589_nm_per_μm": 0, "efficiency_of_an_ideal_solar_cell_0.5_μm_thick_by_direct_absorption_percent": 13.2}, "ground_state": {"method": "r²SCAN", "program": "dft", "energy_above_hull_meV_per_atom": 0, "magnetic_order": "antiferromagnetic"}, "notes_on_the_results": {"notes": ["Every transition is moved up by 1.05 eV, which makes the least direct gap 2.25 eV, as in HSE06. The band gap in HSE06 is 2.16 eV, and without phonons nothing is absorbed between the two.", "The transition across r²SCAN's least direct gap, at the zone-boundary point k = (0, 1, 0), is forbidden or nearly so: its Kane energy 2|p|²/m is under 0.01 eV. The first transition at that point whose mean Kane energy is 1 eV or more lies 2.85 eV higher.", "The polarisations' onsets lie close together: their spread, from where one reaches 1 per μm to where all do, is 0.06 eV.", "Up to 9 eV, the mean ε₂, smoothed by 0.1 eV, has peaks of 6.9 at 2.9 eV, 5.4 at 4.1 eV, 8.0 at 4.8 eV and 8.7 at 8.1 eV.", "The mean index rises by 0.6120 from 656 to 486 nm, for an Abbe number of 3.2, which doesn't count, since the crystal absorbs at or near those wavelengths.", "Sunlight (AM1.5G) offers 11.4 mA/cm² above the band gap of 2.16 eV, of which a film 500 nm thick on a mirror, with no reflection at its front, absorbs 7.8 by direct transitions. With only the radiative loss of a perfect absorber with that gap, a film's efficiency would be 13.2%.", "The remaining notes are on the crystal's structure and ground state.", "Without a U, the gap in r²SCAN of a compound with moments on an open d shell can be several times too narrow."]}, "run_times": {"this_property": ["HSE06 single point with band energies (12 atoms, 3×3×3 k-mesh, bands at 7 k-points, spin-polarised): 3.0 min on 16 vCPUs (Intel Xeon).", "r²SCAN single point with independent-particle optics, 2 runs (12 atoms, 180 k-points, spin-polarised): 51 s (1 k-point for the optics, 40 empty bands) and 13 min (71 empty bands, k·p interpolation between the k-points) on 16 vCPUs (Intel Xeon).", "Together these used 4.5 vCPU-hours."]}}